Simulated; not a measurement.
{"formula": "Ti6C2O", "space_group": "P4_2/mnm", "property": "plasma frequency and Fermi velocity", "method": {"name": "r²SCAN", "program": "The DFT code and BoltzTraP2 26.3.1", "known_error": "In our tests on 28 metals, its plasma frequencies missed the measured ones by 13% in the median and were mostly too high, most of all in the magnets Fe and FeSn, at 1.7 and 2.6 times the measured."}, "notes": ["BoltzTraP2 interpolated the bands from 1470 irreducible k-points. The sums over the Fermi surface are at 300 K, without spin–orbit coupling. The plasma frequency is Drude's, unscreened. All electrons are taken to have one mean free path λ, which isn't calculated. Correlations that make electrons heavier are left out."], "values": {"plasma_frequency_eV": 3.05, "rms_fermi_velocity_1e5_m_per_s": 2.96, "resistivity_times_mean_free_path_1e-16_ohm_m2": 16.3, "lowest_plasma_frequency_eV": 2.75, "highest_plasma_frequency_eV": 3.57, "resistivity_times_mean_free_path_along_best_axis_1e-16_ohm_m2": 12.0, "resistivity_times_mean_free_path_along_worst_axis_1e-16_ohm_m2": 19.8}, "structure": {"cell": {"a": 4.987, "c": 9.24}, "sites": [["Ti", "4f", 0.2987, 0.2987, 0], ["Ti", "8j", 0.296, 0.296, 0.3355], ["C", "4e", 0, 0, 0.3311], ["O", "2a", 0, 0, 0]], "relaxed_in": "r²SCAN", "starting_structure": "a calculated one from the Open Quantum Materials Database"}, "ground_state": {"method": "r²SCAN", "program": "dft", "energy_above_hull_meV_per_atom": 1, "magnetic_order": "none"}, "notes_on_the_results": {"notes": ["The plasma frequency is 2.75 eV in the ab plane and 3.57 along c, with a root mean square of 3.05.", "The resistivity times λ is 19.8 × 10⁻¹⁶ Ω m² in the ab plane and 12.0 along c, with a harmonic mean of 16.3."]}, "run_times": {"this_property": ["r²SCAN single point with band energies, 10 runs (18 atoms, 192 k-points): from 8 s (bands at 50 k-points) to 69 s (bands at 320 k-points) on 16 vCPUs, summing to 4.8 min.", "BoltzTraP2, band interpolation and Boltzmann transport, 5 runs (18 atoms, 12 bands): from 3 s (50 irreducible k-points) to 15 s (1,470 irreducible k-points) on 4 vCPUs (Intel Xeon), summing to 29 s.", "Together these used 79 vCPU-minutes."]}}